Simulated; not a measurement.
{"formula": "MgIr3Si7", "space_group": "R-3c", "property": "surface energy and work function", "of": {"face": "(1 0 -1 1)", "terminations": ["IrSi, with Mg at 0.43 Å beneath it as cut", "Si, with Si at 0.15 Å, IrSi at 0.62 Å and Si at 1.09 Å beneath it as cut"]}, "method": {"name": "r²SCAN on a slab", "program": "dft", "known_error": "In our r²SCAN tests, work functions were 0.2 eV too low on average and up to 0.7 (37 faces of 16 crystals), and five elements' mean surface energies within 21% of measurement; compounds' are untested."}, "notes": ["The surface stress is rough: in our test on one face of a metal, it went from 0.8 to 1.9 N/m with the mesh and the thickness.", "The cut breaks 15.2 Ir–Si (2.42 to 2.50 Å), 11.4 Mg–Si (3.10 to 3.16 Å), 5.7 Mg–Ir (3.04 Å) and 3.8 Si–Si (2.55 Å) bonds per nm², for the two new faces together.", "The slab's two sides differ, so its energy and stress are their means, and any pair of numbers is in the order of the terminations.", "The slab is bare and stoichiometric. A learned potential (PET-OMat) chose its cut and starting positions, from which r²SCAN relaxed it, with its middle held. A reconstruction may have been missed, and no other thickness was tried.", "The values leave out spin–orbit coupling."], "structure": {"cell": {"a": 7.533, "c": 19.867}, "sites": [["Mg", "6b", 0, 0, 0], ["Ir", "18e", 0.3242, 0, 0.25], ["Si", "6a", 0, 0, 0.25], ["Si", "36f", 0.0121, 0.2009, 0.1373]], "relaxed_in": "r²SCAN", "starting_structure": "a measured one from the Crystallography Open Database", "slab": {"atoms": 44, "thickness_A": 12.4, "surface_cell": {"a": 7.53, "b": 7.92, "gamma": 118.4}}}, "values": {"mean_surface_energy_J_per_m2": 1.65, "work_function_eV": [4.43, 4.66], "mean_tensile_surface_stress_averaged_over_directions_N_per_m": 1.3, "outer_atoms_move_out_from_slab_middle_A": [{"Ir": -0.22, "Si": -0.07}, {"Si": -0.31}]}, "ground_state": {"method": "r²SCAN", "program": "dft", "energy_above_hull_meV_per_atom": 1, "magnetic_order": "none"}, "notes_on_the_results": {"notes": ["Another cut of this face gives 1.7 J/m², as the mean of its two sides.", "Another cut of this face gives 1.78 J/m²."]}, "run_times": {"this_property": ["The learned potential PET-OMat, first guess at the structure, which DFT may not use (22 atoms): 40 s on 4 vCPUs (AMD EPYC).", "The learned potential PET-OMat, screening and relaxations of candidate slabs, 3 runs (at most 112 atoms): from 2.7 min (1 face) to 5.4 min (14 faces) on 16 vCPUs (AMD EPYC), summing to 11 min.", "r²SCAN relaxation in a fixed cell, 6 runs (cell with vacuum): from 30 s (44 atoms, 25 k-points, 5 steps) to 6.3 min (88 atoms, 15 k-points, 12 steps) on 16 vCPUs (AMD EPYC), summing to 19 min.", "r²SCAN single point, 11 runs: from 36 s (44 atoms, 64 k-points, cell with vacuum) to 5.2 min (88 atoms, 32 k-points, cell with vacuum) on 16 vCPUs (AMD EPYC), summing to 24 min.", "Together these used 14 vCPU-hours.", "These runs were for 6 cuts of its faces together."]}}